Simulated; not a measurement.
{"formula": "Ag6CuF8", "space_group": "C2/m", "property": "magnetic ground state among collinear orders", "method": {"name": "r²SCAN", "program": "dft", "known_error": "On insulators without a U in our tests, it told rightly whether a magnet has a net moment or is an antiferromagnet in 124 of 135, missed measured ordered moments by 0.4 μB on average, and gave an order to 9 of 22 that really have none. Its competing phases and elements may have used one too. Put on one zero, their energies agreed within 0.13 meV per atom in nine of ten, but about one magnetic run in fifty ended in another state."}, "notes": ["The moments are spins alone, and a site's is that within a sphere whose radius is about 0.4 of its atom's shortest bond.", "A label such as F2 counts that element's sites, in the structure's order."], "caution": "Some of these results are doubtful; see the notes after them.", "structure": {"cell": {"a": 6.791, "b": 12.342, "c": 5.088, "beta": 93.37}, "sites": [["Ag", "4i", 0.3993, 0, 0.7382], ["Ag", "8j", 0.193, 0.2044, 0.2527], ["Cu", "2a", 0, 0, 0], ["F", "4h", 0, 0.3383, 0.5], ["F", "4i", 0.2324, 0, 0.2216], ["F", "8j", 0.1309, 0.1261, 0.7903]], "relaxed_in": "r²SCAN", "starting_structure": "a calculated one from the Alexandria database"}, "values": {"magnetic_order": "ferromagnetic", "kind_of_order_is_decided_in_this_method": false, "net_moment_μB_per_formula_unit": 1.0, "magnetisation_T": 0.055, "site_moments_μB": {"Cu": 0.74, "F2": 0.06}, "list_of_orders_from_another_structure_or_filling": [{"order": "spins opposed in all of the Cu–Cu pairs at 5.09 Å, none at 6.79 Å and all at 7.04 Å", "energy_meV_per_magnetic_atom": -0.3}, {"order": "spins opposed in all of the Cu–Cu pairs at 5.09 Å, all at 6.79 Å and half at 7.04 Å", "energy_meV_per_magnetic_atom": -0.2}, {"order": "spins opposed in none of the Cu–Cu pairs at 5.09 Å, all at 6.79 Å and half at 7.04 Å", "energy_meV_per_magnetic_atom": -0.1}, {"order": "parallel spins", "energy_meV_per_magnetic_atom": 0}]}, "ground_state": {"method": "r²SCAN", "program": "dft", "energy_above_hull_meV_per_atom": 50}, "notes_on_the_results": {"notes": ["By their coarse meshes of k-points, the list's energies can be several meV off.", "The runs in the list of orders had another structure, spin state or filling of the orbitals than the ground state, so their energies don't measure the coupling of its spins.", "The lowest orders that were compared lie within 1 meV per magnetic atom of each other, so in this method the crystal would order only below about 10 K, if at all, unless other pairs of spins couple more strongly.", "The crystal's relaxation began in space group P-31m with 15 atoms in the primitive cell, and didn't keep that symmetry.", "The magnetic order is undecided, since the lowest states are too close to rank with confidence. One of them has opposed spins and no net moment, and the values are for another.", "No state is clearly lower than this one, of those found from 33 collinear starts. The list's distances and energies, per Cu, are from rougher runs with fewer k-points, on one structure close to the final one. With the two compared states relaxed and with the full k-points, the best other state lies 0.3 meV per Cu lower. That is so slight that parallel spins are shown by convention. The list leaves out further states, from +0.1 up.", "The starting structure's symmetry leaves electrons in a partly filled degenerate level, so strains that split it were tried too, and led to this state.", "Parallel spins gain 277 meV per Cu on leaving the crystal's symmetry, under which the electrons share a degenerate level's orbitals equally. That comes from filling some of those orbitals rather than others, together with the distortion, and mostly from the filling if the atoms hardly move.", "Without a U, the gap in r²SCAN of a compound with moments on an open d shell can be several times too narrow."]}}